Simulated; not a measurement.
{"material": "Nb(110) on BeO(10−10) (wurtzite structure)", "family": "metal films on oxides and halides", "design": {"metal": "Nb(110)", "substrate": "BeO(10-10)"}, "interface": "Nb(110) on BeO(10−10) (wurtzite structure)", "metal_structure": "bcc", "model": "A clean film on a clean face, at 0 K. It is strained to a common cell with at least six of its atoms to a layer, and never to a smaller one or a multiple of that, even where the two lattices match, so it usually meets the face at many different sites. The work of adhesion is the work to part them, or twice the metal's surface energy if that is less. The contact angle follows from it by the Young–Dupré equation.", "method": "r²SCAN+rVV10 with PAW at 450 eV, in the DFT code. The learned potential PET-MAD searched for the face's reconstruction and the film's placing, and DFT relaxed the lowest that it found, with the ceramic's lower half held and the film's outer layers rigid. There is no dipole correction. Each material's crystal and surface energy, and an insulator's band edges, were calculated once beforehand, and aren't among this design's timed runs.", "check_against_measurements": {"summary": "The work of adhesion was compared with published wetting, mostly read at second hand (Harding 1970, Ogino 1973, Li 1992, Gladkikh 2015, and others). Nearly all is of liquid drops, whose works were divided by 0.78, the median ratio of the liquids' measured tensions to the calculated surface energies. On 46 pairs, changes were 0.73 J/m² off, against 0.84 for predicting none, but changes of substrate alone were no better than predicting none, and Fe, Co and Ni on silica came out about 1 J/m² too low. So the least change is supported only for a change of metal. A single contact angle, fitted to all pairs, does better, at 0.60. Pairs that reacted in the laboratory were left out, though some are allowed here, such as Ti on MgO. The angle was not scored, and the height and the barrier are unchecked. Three pairs that were found later, on Y₂O₃ and BaTiO₃, were missed by 0.4 to 0.6 J/m², and leave those figures nearly as they are. Only 16 of the listed crystals were compared, so the rest are unchecked, as are films of Sb, Bi and compounds.", "properties": {"work of adhesion": {"bar": "missed, with an error in a change of 0.73 J/m² where at most 0.45 was allowed, and 73% of signs right where 80% were needed", "least_change_taken_as_resolved": "0.8 J/m²"}}, "failed": {"a work of adhesion's change between two substrates": "an error in a change of 0.68 J/m², against a bar of 0.45 and 0.60 for predicting no change"}}, "work_of_adhesion_J_per_m2": 1.04, "work_to_part_J_per_m2": 1.04, "work_to_part_before_sides_relax_J_per_m2": 1.61, "work_to_part_by_PET_MAD_J_per_m2": 0.81, "given_back_as_sides_relax_J_per_m2": {"film": 0.14, "ceramic": 0.44}, "contact_angle_degrees": 126, "metal_surface_energy_J_per_m2": 2.48, "ceramic_surface_energy_mean_of_both_faces_J_per_m2": 1.71, "first_layer_above_highest_ceramic_atom_angstrom": 2.37, "first_layer_to_nearest_ceramic_atom": {"Nb–Be": {"least_angstrom": 2.65, "mean_angstrom": 2.82, "film_atoms": 9, "film_atoms_near_the_least": 8, "near_means_within_angstrom": 0.35}, "Nb–O": {"least_angstrom": 2.24, "mean_angstrom": 2.7, "film_atoms": 9, "film_atoms_near_the_least": 4, "near_means_within_angstrom": 0.35}}, "in_the_top_angstrom_of_a_cell_of_the_bare_face": "2 O and 2 Be", "area_angstrom2": 70.3, "film_principal_strains": [0.019, -0.0015], "angle_as_laid_between_film_shortest_in_plane_bond_and_face_shortest_repeat_degrees": 19.8, "k_mesh": [3, 3, 1], "electron_barrier_with_HSE06_edges_eV": 4.75, "ceramic_HSE06_gap_on_its_mesh_eV": 9.63, "barrier_range_over_the_middle_atoms_eV": 0.57, "barrier_definition": "The bulk's HSE06 conduction edge, lined up on the electrostatic potential at the slab's middle atoms, less the slab's r²SCAN+rVV10 Fermi level. The range is the span of those atoms' line-ups. That span is between single sites of a thin, relaxed slab, and isn't the mean's error. In 173 test designs the innermost atoms alone moved the mean by at most about 0.25 eV.", "bulk_HSE06_and_r2SCAN_edges_seconds_on_16_CPUs": 11, "structure_relaxed_by_PET_MAD": {"cell_angstrom": [[8.06, 0.0, 0.0], [0.0, 8.725, 0.0], [0.0, 0.0, 28.067]], "elements": ["Be", "Be", "Be", "Be", "Be", "Be", "O", "O", "O", "O", "O", "O", "Be", "Be", "Be", "Be", "Be", "Be", "O", "O", "O", "O", "O", "O", "Be", "Be", "Be", "Be", "Be", "Be", "O", "O", "O", "O", "O", "O", "Be", "Be", "Be", "Be", "Be", "Be", "O", "O", "O", "O", "O", "O", "Be", "Be", "Be", "Be", "Be", "Be", "O", "O", "O", "O", "O", "O", "Be", "Be", "Be", "Be", "Be", "Be", "O", "O", "O", "O", "O", "O", "Be", "Be", "Be", "Be", "Be", "Be", "O", "O", "O", "O", "O", "O", "Be", "Be", "Be", "Be", "Be", "Be", "O", "O", "O", "O", "O", "O", "Nb", "Nb", "Nb", "Nb", "Nb", "Nb", "Nb", "Nb", "Nb", "Nb", "Nb", "Nb", "Nb", "Nb", "Nb", "Nb", "Nb", "Nb", "Nb", "Nb", "Nb", "Nb", "Nb", "Nb", "Nb", "Nb", "Nb", "Nb", "Nb", "Nb", "Nb", "Nb", "Nb", "Nb", "Nb", "Nb"], "positions_angstrom": [[2.686, 7.883, 5.75], [2.686, 3.52, 5.75], [5.373, 7.883, 5.75], [5.373, 3.52, 5.75], [8.06, 7.883, 5.75], [8.06, 3.52, 5.75], [2.686, 2.053, 5.5], [2.686, 6.415, 5.5], [5.372, 2.053, 5.5], [5.372, 6.415, 5.5], [8.059, 2.053, 5.5], [8.059, 6.415, 5.5], [1.343, 1.495, 6.079], [1.343, 5.857, 6.079], [4.029, 1.495, 6.079], [4.029, 5.857, 6.079], [6.716, 1.495, 6.079], [6.716, 5.857, 6.079], [1.342, 4.211, 6.15], [1.342, 8.573, 6.15], [4.029, 4.211, 6.15], [4.029, 8.573, 6.15], [6.716, 4.211, 6.15], [6.716, 8.573, 6.15], [1.343, 0.046, 7.84], [1.343, 4.408, 7.84], [4.03, 0.046, 7.84], [4.03, 4.408, 7.84], [6.716, 0.046, 7.84], [6.716, 4.408, 7.84], [1.343, 1.653, 7.819], [1.343, 6.016, 7.819], [4.03, 1.653, 7.819], [4.03, 6.016, 7.819], [6.717, 1.653, 7.819], [6.717, 6.016, 7.819], [2.687, 2.186, 8.544], [2.687, 6.549, 8.544], [5.373, 2.186, 8.544], [5.373, 6.549, 8.544], [-0.0, 2.186, 8.544], [-0.0, 6.549, 8.544], [2.687, 3.834, 8.544], [2.687, 8.196, 8.544], [5.373, 3.834, 8.544], [5.373, 8.196, 8.544], [-0.0, 3.834, 8.544], [-0.0, 8.196, 8.544], [2.685, 0.007, 10.121], [2.695, 4.376, 10.115], [5.378, 0.009, 10.12], [5.375, 4.372, 10.12], [0.007, 0.008, 10.123], [-0.001, 4.375, 10.113], [2.688, 1.643, 10.134], [2.681, 6.01, 10.142], [5.368, 1.642, 10.139], [5.371, 6.008, 10.141], [-0.01, 1.644, 10.132], [0.002, 6.008, 10.143], [1.335, 2.199, 10.795], [1.338, 6.565, 10.846], [4.029, 2.199, 10.829], [4.022, 6.563, 10.822], [6.703, 2.2, 10.829], [6.717, 6.554, 10.828], [1.353, 3.834, 10.849], [1.351, 8.195, 10.907], [4.041, 3.826, 10.89], [4.03, 8.2, 10.875], [6.717, 3.834, 10.88], [6.731, 8.188, 10.877], [1.339, 8.028, 12.588], [1.381, 3.647, 12.472], [4.035, 8.011, 12.513], [4.062, 3.664, 12.554], [6.776, 8.022, 12.519], [6.696, 3.655, 12.534], [1.335, 2.007, 12.443], [1.304, 6.381, 12.547], [4.008, 2.004, 12.529], [4.003, 6.383, 12.484], [6.657, 2.019, 12.505], [6.726, 6.364, 12.51], [2.637, 1.394, 13.048], [2.657, 5.805, 13.165], [5.337, 1.372, 13.152], [5.337, 5.823, 13.123], [-0.04, 1.51, 13.14], [-0.026, 5.698, 13.122], [2.708, 4.225, 13.218], [2.718, 8.559, 13.326], [5.395, 4.247, 13.313], [5.41, 8.522, 13.196], [8.096, 4.123, 13.208], [8.083, 8.657, 13.287], [8.394, 9.22, 15.507], [5.696, 8.301, 15.367], [11.157, 7.32, 15.524], [8.414, 12.163, 15.372], [5.831, 11.204, 15.684], [11.199, 10.134, 15.71], [8.523, 6.325, 15.884], [5.803, 14.071, 15.682], [11.057, 13.122, 15.414], [9.791, 8.286, 17.901], [7.086, 7.338, 17.905], [4.419, 6.343, 17.845], [9.794, 11.184, 17.839], [7.107, 10.216, 17.844], [4.407, 9.244, 17.864], [9.801, 14.059, 17.89], [7.097, 13.117, 17.89], [4.404, 12.16, 17.897], [8.436, 9.253, 20.236], [5.75, 8.284, 20.236], [11.123, 7.314, 20.236], [8.436, 12.161, 20.236], [5.75, 11.192, 20.236], [11.123, 10.222, 20.236], [8.436, 6.345, 20.236], [5.75, 14.1, 20.236], [11.123, 13.131, 20.236], [9.78, 8.284, 22.567], [7.093, 7.314, 22.567], [4.406, 6.345, 22.567], [9.78, 11.192, 22.567], [7.093, 10.222, 22.567], [4.406, 9.253, 22.567], [9.78, 14.1, 22.567], [7.093, 13.131, 22.567], [4.406, 12.161, 22.567]]}, "structure_relaxed_by_DFT": {"cell_angstrom": [[8.06, 0.0, 0.0], [0.0, 8.725, 0.0], [0.0, 0.0, 28.067]], "elements": ["Be", "Be", "Be", "Be", "Be", "Be", "O", "O", "O", "O", "O", "O", "Be", "Be", "Be", "Be", "Be", "Be", "O", "O", "O", "O", "O", "O", "Be", "Be", "Be", "Be", "Be", "Be", "O", "O", "O", "O", "O", "O", "Be", "Be", "Be", "Be", "Be", "Be", "O", "O", "O", "O", "O", "O", "Be", "Be", "Be", "Be", "Be", "Be", "O", "O", "O", "O", "O", "O", "Be", "Be", "Be", "Be", "Be", "Be", "O", "O", "O", "O", "O", "O", "Be", "Be", "Be", "Be", "Be", "Be", "O", "O", "O", "O", "O", "O", "Be", "Be", "Be", "Be", "Be", "Be", "O", "O", "O", "O", "O", "O", "Nb", "Nb", "Nb", "Nb", "Nb", "Nb", "Nb", "Nb", "Nb", "Nb", "Nb", "Nb", "Nb", "Nb", "Nb", "Nb", "Nb", "Nb", "Nb", "Nb", "Nb", "Nb", "Nb", "Nb", "Nb", "Nb", "Nb", "Nb", "Nb", "Nb", "Nb", "Nb", "Nb", "Nb", "Nb", "Nb"], "positions_angstrom": [[2.686, 7.883, 5.75], [2.686, 3.52, 5.75], [5.373, 7.883, 5.75], [5.373, 3.52, 5.75], [8.06, 7.883, 5.75], [8.06, 3.52, 5.75], [2.686, 2.053, 5.5], [2.686, 6.415, 5.5], [5.372, 2.053, 5.5], [5.372, 6.415, 5.5], [8.059, 2.053, 5.5], [8.059, 6.415, 5.5], [1.343, 1.495, 6.079], [1.343, 5.857, 6.079], [4.029, 1.495, 6.079], [4.029, 5.857, 6.079], [6.716, 1.495, 6.079], [6.716, 5.857, 6.079], [1.342, 4.211, 6.15], [1.342, 8.573, 6.15], [4.029, 4.211, 6.15], [4.029, 8.573, 6.15], [6.716, 4.211, 6.15], [6.716, 8.573, 6.15], [1.343, 0.046, 7.84], [1.343, 4.408, 7.84], [4.03, 0.046, 7.84], [4.03, 4.408, 7.84], [6.716, 0.046, 7.84], [6.716, 4.408, 7.84], [1.343, 1.653, 7.819], [1.343, 6.016, 7.819], [4.03, 1.653, 7.819], [4.03, 6.016, 7.819], [6.717, 1.653, 7.819], [6.717, 6.016, 7.819], [2.687, 2.186, 8.544], [2.687, 6.549, 8.544], [5.373, 2.186, 8.544], [5.373, 6.549, 8.544], [-0.0, 2.186, 8.544], [-0.0, 6.549, 8.544], [2.687, 3.834, 8.544], [2.687, 8.196, 8.544], [5.373, 3.834, 8.544], [5.373, 8.196, 8.544], [-0.0, 3.834, 8.544], [-0.0, 8.196, 8.544], [2.686, 0.008, 10.136], [2.696, 4.376, 10.134], [5.379, 0.012, 10.136], [5.377, 4.372, 10.138], [0.008, 0.009, 10.14], [0.0, 4.375, 10.133], [2.689, 1.648, 10.123], [2.68, 6.014, 10.125], [5.371, 1.649, 10.122], [5.371, 6.012, 10.125], [-0.006, 1.648, 10.122], [0.001, 6.012, 10.126], [1.338, 2.197, 10.81], [1.337, 6.556, 10.857], [4.035, 2.194, 10.84], [4.02, 6.56, 10.827], [6.706, 2.194, 10.842], [6.719, 6.553, 10.835], [1.352, 3.841, 10.852], [1.349, 8.196, 10.887], [4.038, 3.83, 10.877], [4.034, 8.206, 10.863], [6.72, 3.837, 10.869], [6.727, 8.196, 10.869], [1.34, 8.019, 12.593], [1.378, 3.652, 12.505], [4.035, 8.013, 12.531], [4.061, 3.661, 12.568], [6.764, 8.019, 12.536], [6.702, 3.653, 12.554], [1.342, 2.005, 12.435], [1.306, 6.366, 12.52], [4.026, 1.997, 12.504], [3.997, 6.378, 12.453], [6.669, 2.01, 12.482], [6.726, 6.361, 12.48], [2.662, 1.377, 12.999], [2.663, 5.79, 13.165], [5.353, 1.373, 13.187], [5.34, 5.805, 13.064], [-0.028, 1.47, 13.109], [-0.03, 5.706, 13.131], [2.709, 4.214, 13.218], [2.71, 8.564, 13.257], [5.391, 4.256, 13.243], [5.403, 8.521, 13.206], [8.092, 4.134, 13.21], [8.077, 8.631, 13.246], [8.356, 9.226, 15.559], [5.678, 8.27, 15.418], [11.102, 7.301, 15.581], [8.384, 12.155, 15.43], [5.775, 11.157, 15.771], [11.117, 10.166, 15.791], [8.462, 6.304, 15.878], [5.747, 14.062, 15.704], [11.032, 13.124, 15.465], [9.755, 8.27, 17.872], [7.055, 7.327, 17.883], [4.393, 6.327, 17.845], [9.765, 11.179, 17.852], [7.074, 10.201, 17.864], [4.39, 9.226, 17.851], [9.773, 14.058, 17.872], [7.086, 13.111, 17.862], [4.361, 12.167, 17.872], [8.422, 9.238, 20.169], [5.736, 8.269, 20.169], [11.109, 7.3, 20.169], [8.422, 12.147, 20.169], [5.736, 11.177, 20.169], [11.109, 10.208, 20.169], [8.422, 6.33, 20.169], [5.736, 14.086, 20.169], [11.109, 13.116, 20.169], [9.766, 8.269, 22.5], [7.079, 7.3, 22.5], [4.392, 6.33, 22.5], [9.766, 11.177, 22.5], [7.079, 10.208, 22.5], [4.392, 9.238, 22.5], [9.766, 14.086, 22.5], [7.079, 13.116, 22.5], [4.392, 12.147, 22.5]]}, "run_times": ["search of a film's placings with PET-MAD (132 atoms): 61 s on 16 vCPUs (AMD EPYC).", "r²SCAN+rVV10 relaxation of a slab, 5 runs (36 to 132 atoms): 37 to 379 s each on 16 vCPUs (AMD EPYC).", "r²SCAN+rVV10 levels of a slab (132 atoms): 49 s on 16 vCPUs (AMD EPYC)."]}